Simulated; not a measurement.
{"formula": "NaZn(OH)3", "space_group": "P4_2bc", "property": "effective masses", "method": {"name": "r²SCAN without spin–orbit coupling or phonons, as the bare bands' conductivity masses, averaged over each edge's carriers at 300 K", "program": "The DFT code and BoltzTraP2 26.3.1", "known_error": "We have no test on bands as narrow as its holes', whose masses depend strongly on the functional, and whose real carriers often hop as small polarons, while in our tests the electrons' masses of 12 semiconductors were 8% off HSE06's."}, "notes": ["A carrier's mass is the harmonic mean over directions.", "The distance to the next band is the least at one k-point, among the states within 0.1 eV of the edge.", "A density-of-states mass gives the effective density of states at 300 K, and can lie under the conductivity mass where a band isn't parabolic.", "Values are capped at 50 mₑ. A heavier mass is only rough, and the interpolation's noise can make it far too light.", "Coordinates of k are in the reciprocal axes of the conventional cell.", "The remaining notes are on the crystal's structure and ground state.", "The gap in r²SCAN is typically 20 to 30% too narrow, by our tests."], "caution": "Some of these results are doubtful; see the notes after them.", "structure": {"cell": {"a": 10.769, "c": 5.237}, "sites": [["Na", "8c", 0.0921, 0.1196, 0], ["Zn", "8c", 0.0556, 0.3076, 0.4681], ["O", "8c", 0.0662, 0.3305, 0.0893], ["O", "8c", 0.0991, 0.1327, 0.5275], ["O", "8c", 0.1223, 0.6858, 0.5326], ["H", "8c", 0.0172, 0.642, 0.0399], ["H", "8c", 0.1364, 0.811, 0.0243], ["H", "8c", 0.1412, 0.6785, 0.7139]], "relaxed_in": "r²SCAN", "starting_structure": "a calculated one from the Materials Project"}, "values": {"electron_mass_mₑ": 0.45, "electron_masses_by_direction_mₑ": {"in the ab plane": 0.45, "along c": 0.46}, "electron_density_of_states_mass_mₑ": 0.45, "effective_density_of_conduction_states_at_300_K_per_cm3": 7.5e+18, "conduction_bottom_at": "Γ", "distance_to_the_next_conduction_band_eV": 1.38, "hole_mass_mₑ": 30, "hole_masses_by_direction_mₑ": {"in the ab plane": "over 50", "along c": 17}, "hole_density_of_states_mass_mₑ": 23, "effective_density_of_valence_states_at_300_K_per_cm3": 2.7e+21, "valence_top_at": "near k = (0, 0, 0.33)", "distance_to_the_next_valence_band_eV": 0.0}, "ground_state": {"method": "r²SCAN", "program": "dft", "energy_above_hull_meV_per_atom": 0, "magnetic_order": "none"}, "notes_on_the_results": {"notes": ["Holes, whose edge lies at a point near k = (0, 0, 0.33): 51 mₑ in the ab plane and 16.8 along c, with a harmonic mean of 30.5. Their density-of-states mass, with all bands and valleys, is 22.7 mₑ. Two bands meet at the edge, to within 5 meV.", "HSE06 puts the valence top at Z, so the holes' masses may differ from these."]}, "run_times": {"this_property": ["r²SCAN single point with band energies, 7 runs (64 atoms, 24 k-points): from 13 s (bands at 1 k-point) to 4.4 min (bands at 320 k-points) on 16 vCPUs (AMD EPYC), summing to 12 min.", "BoltzTraP2, band interpolation and Boltzmann transport (64 atoms, 18 bands, 155 irreducible k-points): 9 s on 4 vCPUs (AMD EPYC).", "Together these used 3.1 vCPU-hours."]}}